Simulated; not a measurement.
{"property": "adsorption energy", "adsorbate": "O2", "adsorbate_name": "oxygen", "adsorbate_formula": "O2", "surface": "bare Cu(110)", "series": ["Adsorption of oxidants on bare Cu(110), changing the oxidant", "Adsorption of O2 on bare Cu, changing the face"], "definition": "The energy of the slab with one adsorbate, less those of the relaxed clean slab and the free adsorbate, so that a negative one means binding. It has no zero-point, thermal or spin–orbit term.", "method": "Plane-wave PAW DFT, with a dipole correction and Gaussian smearing of 0.2 eV, extrapolated to none. r²SCAN+rVV10 relaxed the slabs at a cutoff of 570 eV with a shifted 2×2 mesh, and their energies are single points with a shifted 4×4 mesh. rev-vdW-DF2, vdW-DF2 and RPBE each relaxed the lowest structure and its references again, with no search of its own (so a looser form may be lower in it) and with the slab scaled to its own lattice, at 510 eV (570 for vdW-DF2). The free adsorbate is in a box, at Γ with 0.01 eV of smearing. The DFT code's cutoffs are the middle of a smooth edge, and its single points have its search for lower electronic states. The slab's runs have no spin, and that with the adsorbate was tested for a magnetic state.", "slab": "The slab was cut from the bulk crystal, with 6 atomic layers. The lowest 2 are held at the bulk's places. Its cell has 72 Cu, and one adsorbate on one side, which is 0.93 per nm².", "search": "The learned potential PET-MAD with D3 and another learned potential proposed poses from 208 starts and 24 further moves. DFT took a few steps in 13 trials, and went on to relax 4. The search was for the whole molecule, and didn't look for its reactions, whose products may lie much lower. Starts were put in contact, so a barrier may lie between the gas and a structure here.", "known_errors": "Against 21 measured energies of atoms, CH₃, CO and NO on late transition metals, most at a higher coverage than ours, r²SCAN+rVV10 failed our check. It missed them by 0.55 eV on average (23% of their mean), always binding too strongly, and changes between like cases by 0.14 eV (38%). The other methods' errors in the energies were 20% in rev-vdW-DF2, 8% in vdW-DF2 and 8% in RPBE. For CO and NO alone r²SCAN+rVV10's error was 51%, and it put CO on another site on 4 of 5 metals where it is measured on top. Against the RPA on its own structures, on Cu, Ru, Mo and TiN, r²SCAN+rVV10 bound molecules more strongly by 0.42 eV on average (44%, in 38 cases), and atoms and radicals by 0.45 eV (12%, in 17). rev-vdW-DF2 did so by 21% and 13%. In 70 random cases, two searches that were at least as thorough as this one differed by over 0.05 eV in five (by up to 1.2 eV, or about 50%), and in a sixth only one of them found a minimum with the molecule whole. So a lower structure is missed in a few per cent or more. In 25 cases, 1.3 to 2 times the area moved the energy by 0.02 eV on average (1%), and 0.19 at most. On ten metallic faces two more held layers moved CO's and O's energies by 0.06 eV on average (2%), and by 0.13 at most.", "adsorption_energy_eV": {"r²SCAN+rVV10": -1.92, "rev-vdW-DF2": null, "vdW-DF2": null, "RPBE": -1.0}, "why_null": {"rev-vdW-DF2": "It didn't keep this form in that functional. It is split into 2 × O (bonded to the surface's Cu). Within the adsorbate 1 O–O bond opened.", "vdW-DF2": "It didn't keep this form in that functional. It is split into 2 × O (bonded to the surface's Cu). Within the adsorbate 1 O–O bond opened. Within the slab 7 Cu–Cu bonds opened."}, "agreement": "The 2 functionals agree on the sign. They span 0.92 eV, or 48% of r²SCAN+rVV10's value.", "lower_product_from_another_start": {"about": "So in r²SCAN+rVV10 the whole adsorbate is at best metastable. The barrier to this wasn't calculated and may be high, and other products may lie lower.", "binding": "It is split into 2 × O (bonded to the surface's Cu). Within the adsorbate 1 O–O bond opened. Within the slab 3 Cu–Cu bonds opened.", "energy_from_the_same_zero_eV": {"r²SCAN+rVV10": -3.95, "rev-vdW-DF2": -3.61, "vdW-DF2": -3.72, "RPBE": -2.8}}, "log10_of_the_desorption_rate_per_s": {"about": "Only an estimate, which takes the binding energy for the barrier. Its prefactor of 1e15 per second is assumed, and could be off by two or three powers of ten. Each 0.1 eV of error in the energy is about another, and r²SCAN+rVV10 mostly binds too strongly, so the true rate is probably higher, and may lie outside the range. A reaction may come first.", "150 °C": {"r²SCAN+rVV10": -8, "range_over_the_functionals": [-8, 3]}, "300 °C": {"r²SCAN+rVV10": -2, "range_over_the_functionals": [-2, 6]}}, "in_r²SCAN+rVV10": {"geometry": {"about": "A bond here is a distance within 0.4 Å of the sum of two covalent radii, or 0.3 Å with H.", "binding": "2 of its O are each bonded to 2 Cu of the surface.", "bonds_to_the_surface": {"adsorbate O to surface Cu": {"ang": [1.94, 1.94, 1.94, 1.94], "bond_index_ICOBI": [0.23, 0.23, 0.23, 0.23]}}, "height_of_its_lowest_O_over_the_outermost_Cu_ang": 1.14, "its_most_changed_bonds_free_and_adsorbed_ang": {"O–O": [[1.205, 1.539]]}, "largest_move_in_the_slab_but_for_H_ang": {"Cu": 0.14}, "shortest_distance_to_its_periodic_images_ang": 9.14}, "parts_of_the_energy_eV": {"straining_the_slab": 0.18, "straining_the_adsorbate": 2.18, "joining_the_two_in_those_shapes": -4.28}, "rVV10's_term_within_the_whole_eV": -0.17, "bader_charges_e": {"net_on_the_adsorbate's_atoms": -1.23, "at_its_closest_bonds_before_and_after": {"adsorbate O": [0.0, -0.61], "surface Cu": [0.0, 0.25]}}, "dipole_of_the_free_adsorbate_debye": 0.0, "work_function_clean_and_covered_eV": [4.53, 4.87], "d_band_centre_of_the_clean_site_from_the_fermi_level_eV": {"Cu": -2.44}, "moments_muB": {"free_adsorbate": 2.0, "clean_slab": 0.0, "slab_with_the_adsorbate": 0.0, "of_which_on_the_adsorbate_by_hirshfeld": 0.0}, "vibrations": {"about": "Harmonic and unscaled. The slab is fixed but for atoms bonded to the adsorbate (unless 6.5 or more times as heavy as their partner), so some modes are partly the slab's. The zero-point change is with all of it fixed. The adsorbed list has only modes with over 12% of their kinetic energy on the adsorbate. Modes against the surface are rough, and those under 100 cm⁻¹ aren't listed.", "free_per_cm": [1627], "adsorbed_per_cm": [463, 418, 402, 347, 334, 183, 148, 139, 114, 113], "change_of_zero_point_energy_on_adsorption_eV": 0.02}, "other_relaxed_structures": [{"binding": "2 of its O are each bonded to 2 Cu of the surface.", "closest_bonds": ["adsorbate O to surface Cu, 2.00 Å", "adsorbate O to surface Cu, 2.00 Å"], "energy_from_the_same_zero_eV": -1.77}, {"binding": "2 of its O are each bonded to 1 Cu of the surface.", "closest_bonds": ["adsorbate O to surface Cu, 1.89 Å", "adsorbate O to surface Cu, 1.89 Å"], "moment_muB": 0.69, "energy_from_the_same_zero_eV": -1.09}], "structure": {"about": "In Å, from the slab's nearest atom, with z along the outward normal.", "cell_ang": [[10.07, 0.0, 0.0], [0.0, 10.681, 0.0], [0.0, 0.0, 23.0]], "adsorbate": ["O 1.30 2.49 1.08", "O 1.30 0.95 1.09"], "nearest_atoms_of_the_slab": ["Cu 0.00 0.00 0.00", "Cu 0.00 3.44 0.00", "Cu 2.61 3.44 0.00", "Cu 2.61 0.00 0.00", "Cu 1.30 1.72 -1.35", "Cu -1.25 1.72 -1.29", "Cu 3.85 1.72 -1.29", "Cu 1.30 5.26 -1.20", "Cu 1.30 -1.82 -1.20", "Cu 0.04 3.51 -2.50"]}}, "as_the_other_functionals_relaxed_it": {"RPBE": {"lattice_longer_by_percent": 3.2, "bond_from_its_O_to_Cu_ang": 2.01}}, "orbital_levels_from_the_vacuum_eV": {"about": "An empty level within 1.2 eV of the vacuum is left out.", "r²SCAN+rVV10": {"free_adsorbate": {"highest_filled": -7.38, "lowest_empty": -3.94}}}, "runs_below": "They are those on the slab with its adsorbate, and any that ran out of memory. The references' had like inputs, and are left out with their warnings. The first steps were stopped after six on purpose, which the DFT code can call a failure.", "run_times": ["relaxations with a learned potential, and not DFT (74 atoms): 12 s on one shared H100.", "search for poses with the learned potential PET-MAD-S 1.6.0 and D3 (74 atoms): 523 s on 16 vCPUs (AMD EPYC).", "r²SCAN+rVV10 first steps from several poses in the DFT code, 4 runs (74 atoms): 759 to 3,137 s each on 8 vCPUs (AMD EPYC, Intel Xeon).", "r²SCAN+rVV10 relaxation (74 atoms): 896 s on 8 vCPUs (Intel Xeon).", "run in the DFT code that needed more memory: 1,141 s on 8 vCPUs (Intel Xeon).", "r²SCAN+rVV10 relaxation (74 atoms): 501 s on 16 vCPUs (AMD EPYC).", "r²SCAN+rVV10 forces at displaced structures, for vibrations, in the DFT code (74 atoms): 2,928 s on 8 vCPUs (Intel Xeon).", "r²SCAN+rVV10 single point, 2 runs (74 atoms): 471 to 718 s each on 32 vCPUs (AMD EPYC, Intel Xeon).", "r²SCAN+rVV10 single point, 2 runs (74 atoms): 249 to 320 s each on 16 vCPUs (AMD EPYC, Intel Xeon).", "rev-vdW-DF2 relaxation, 2 runs (74 atoms): 138 to 609 s each on 8 vCPUs (Intel Xeon).", "rev-vdW-DF2 single point, 2 runs (74 atoms): 67 to 79 s each on 16 vCPUs (AMD EPYC).", "vdW-DF2 relaxation, 2 runs (74 atoms): 197 to 566 s each on 8 vCPUs (Intel Xeon).", "vdW-DF2 single point, 2 runs (74 atoms): 79 to 121 s each on 16 vCPUs (AMD EPYC, Intel Xeon).", "RPBE relaxation, 2 runs (74 atoms): 122 to 177 s each on 8 vCPUs (Intel Xeon).", "RPBE single point, 2 runs (74 atoms): 64 to 72 s each on 16 vCPUs (AMD EPYC)."]}